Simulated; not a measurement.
{"formula": "Li3PO4", "space_group": "Pmn2_1", "property": "phonon spectrum", "method": {"name": "harmonic phonons by finite displacements in r²SCAN", "program": "The DFT code for the forces and phonopy 4.13 for the dynamical matrices, with our own scripts for the force constants, their interpolation and the sums", "known_error": "In our tests of r²SCAN on insulators without moments, the highest optical frequency at Γ, without any longitudinal shift, was typically 1.3% from the measured one (91 crystals) and the entropy at 298 K 1.2% (62), with nine in ten within about 6 and 4%, but one soft polar mode was 30% too low. Those tests had phonopy's usual interpolation, and not this one, which hasn't been tested against measurement. It's least sure for the softest sound waves, which it can make too stiff or too soft, and so for the displacements, above all in layers, chains or molecules."}, "notes": ["The force constants are from frozen waves at 10 distinct wavevectors, on a superlattice that is at least 12 Å across.", "The LO–TO splitting is from Born charges and ε∞ found by perturbation theory with r²SCAN.", "The optical frequencies at Γ are without the shift of the longitudinal modes.", "The sums over the modes are given whether or not the crystal survives to each temperature, and leave out anharmonicity and thermal expansion.", "An instability between the calculated wavevectors could be missed, as could a weak one to a uniform strain.", "The Debye temperature is that of a Debye spectrum with the same mean frequency, and can lie far from the usual one, which rests on the sound waves.", "Wavevectors q are in the reciprocal axes of the conventional cell.", "The remaining notes are on the crystal's structure and ground state.", "The gap in r²SCAN is typically 20 to 30% too narrow, by our tests."], "structure": {"cell": {"a": 6.086, "b": 5.213, "c": 4.83}, "sites": [["Li", "2a", 0, 0.1581, 0], ["Li", "4b", 0.2473, 0.3272, 0.5009], ["P", "2a", 0, 0.8254, 0.509], ["O", "2a", 0, 0.1065, 0.4072], ["O", "2a", 0, 0.8198, 0.8285], ["O", "4b", 0.2082, 0.6865, 0.4026]], "relaxed_in": "r²SCAN", "starting_structure": "a measured one from the Crystallography Open Database"}, "values": {"has_imaginary_modes": false, "highest_frequency_cm-1": 1138, "optical_frequencies_at_gamma_cm-1": [164, 187, 193, 203, 233, 246, 251, 274, 312, 344, 353, 371, 387, 391, 394, 404, 409, 414, 415, 427, 451, 452, 455, 456, 468, 487, 494, 495, 509, 529, 545, 585, 586, 592, 620, 620, 634, 933, 941, 1006, 1016, 1017, 1039, 1045, 1055], "highest_longitudinal_frequency_at_gamma_cm-1": 1138, "frequencies_at_zone_boundary_cm-1": {"q = (0, 1/2, 0)": [96, 111, 150, 155, 172, 189, 193, 228, 228, 246, 263, 266, 346, 360, 365, 394, 396, 397, 403, 404, 420, 429, 432, 441, 443, 457, 463, 464, 494, 502, 504, 527, 528, 555, 586, 604, 604, 615, 638, 662, 937, 944, 1015, 1023, 1026, 1036, 1044, 1134], "q = (1/2, 0, 0)": [122, 122, 123, 123, 173, 173, 221, 221, 267, 267, 274, 274, 352, 352, 378, 378, 392, 392, 403, 403, 426, 426, 450, 450, 459, 459, 473, 473, 487, 487, 517, 517, 528, 528, 600, 600, 600, 600, 644, 644, 937, 937, 1016, 1016, 1030, 1030, 1098, 1098], "q = (0, 0, 1/2)": [129, 129, 135, 135, 187, 187, 195, 195, 201, 201, 243, 243, 355, 355, 375, 375, 394, 394, 403, 403, 429, 429, 439, 439, 473, 473, 482, 482, 495, 495, 512, 512, 542, 542, 605, 605, 622, 622, 640, 640, 941, 941, 1029, 1029, 1029, 1029, 1093, 1093], "q = (1/2, 1/2, 0)": [133, 133, 143, 143, 195, 195, 220, 220, 231, 231, 293, 293, 338, 338, 362, 362, 402, 402, 407, 407, 439, 439, 451, 451, 455, 455, 461, 461, 476, 476, 491, 491, 559, 559, 600, 600, 603, 603, 647, 647, 941, 941, 1009, 1009, 1025, 1025, 1102, 1102], "q = (1/2, 0, 1/2)": [151, 151, 159, 159, 169, 169, 192, 192, 224, 224, 253, 253, 351, 351, 359, 359, 396, 396, 406, 406, 444, 444, 457, 457, 461, 461, 478, 478, 484, 484, 499, 499, 557, 557, 601, 601, 625, 625, 632, 632, 941, 941, 1021, 1021, 1033, 1033, 1094, 1094], "q = (0, 1/2, 1/2)": [162, 162, 169, 169, 178, 178, 189, 189, 219, 219, 246, 246, 339, 339, 345, 345, 372, 372, 398, 398, 439, 439, 449, 449, 451, 451, 485, 485, 488, 488, 515, 515, 554, 554, 623, 623, 625, 625, 633, 633, 943, 943, 1029, 1029, 1046, 1046, 1085, 1085], "q = (1/2, 1/2, 1/2)": [167, 167, 180, 180, 192, 192, 206, 206, 223, 223, 231, 231, 343, 343, 360, 360, 375, 375, 405, 405, 425, 425, 446, 446, 454, 454, 473, 473, 508, 508, 512, 512, 542, 542, 604, 604, 620, 620, 644, 644, 945, 945, 1046, 1046, 1054, 1054, 1063, 1063]}, "dispersion_cm-1": {"(ζ, 0, 0)": {"ζ = 0": [0, 0, 0, 164, 187, 193, 203, 233, 246, 251, 274, 312, 344, 353, 371, 387, 391, 394, 409, 414, 415, 423, 427, 452, 455, 456, 468, 487, 495, 495, 509, 510, 540, 545, 585, 586, 620, 620, 634, 644, 933, 941, 1016, 1017, 1039, 1045, 1055, 1117], "ζ = 1/4*": [60, 63, 96, 169, 176, 188, 213, 221, 243, 266, 270, 303, 341, 369, 372, 374, 385, 395, 407, 412, 421, 421, 438, 452, 455, 463, 475, 477, 488, 490, 514, 516, 533, 535, 588, 590, 612, 615, 640, 645, 935, 940, 1015, 1020, 1026, 1040, 1074, 1112], "ζ = 1/2": [122, 122, 123, 123, 173, 173, 221, 221, 267, 267, 274, 274, 352, 352, 378, 378, 392, 392, 403, 403, 426, 426, 450, 450, 459, 459, 473, 473, 487, 487, 517, 517, 528, 528, 600, 600, 600, 600, 644, 644, 937, 937, 1016, 1016, 1030, 1030, 1098, 1098]}, "(0, ζ, 0)": {"ζ = 0": [0, 0, 0, 164, 187, 193, 203, 233, 246, 251, 274, 312, 345, 353, 371, 387, 391, 394, 404, 414, 415, 427, 428, 451, 454, 456, 463, 468, 487, 495, 509, 529, 542, 562, 586, 592, 620, 620, 634, 637, 933, 941, 1006, 1016, 1017, 1043, 1055, 1138], "ζ = 1/4*": [64, 65, 111, 166, 185, 189, 203, 226, 236, 246, 254, 294, 341, 361, 370, 384, 393, 396, 408, 416, 421, 427, 434, 440, 444, 457, 467, 467, 494, 501, 506, 526, 529, 556, 585, 598, 608, 619, 636, 656, 935, 942, 1010, 1019, 1022, 1040, 1050, 1137], "ζ = 1/2": [96, 111, 150, 155, 172, 189, 193, 228, 228, 246, 263, 266, 346, 360, 365, 394, 396, 397, 403, 404, 420, 429, 432, 441, 443, 457, 463, 464, 494, 502, 504, 527, 528, 555, 586, 604, 604, 615, 638, 662, 937, 944, 1015, 1023, 1026, 1036, 1044, 1134]}, "(0, 0, ζ)": {"ζ = 0": [0, 0, 0, 164, 187, 193, 203, 233, 246, 251, 274, 312, 344, 353, 373, 387, 391, 404, 409, 409, 414, 427, 448, 451, 452, 455, 468, 475, 492, 495, 509, 529, 536, 545, 585, 592, 614, 620, 633, 634, 933, 941, 1006, 1017, 1039, 1045, 1055, 1125], "ζ = 1/4*": [66, 75, 129, 159, 174, 194, 203, 213, 216, 236, 240, 276, 350, 358, 369, 383, 399, 401, 410, 412, 423, 425, 439, 449, 463, 469, 469, 474, 491, 499, 509, 523, 537, 543, 594, 602, 612, 622, 632, 645, 936, 942, 1012, 1020, 1038, 1047, 1061, 1117], "ζ = 1/2": [129, 129, 135, 135, 187, 187, 195, 195, 201, 201, 243, 243, 355, 355, 375, 375, 394, 394, 403, 403, 429, 429, 439, 439, 473, 473, 482, 482, 495, 495, 512, 512, 542, 542, 605, 605, 622, 622, 640, 640, 941, 941, 1029, 1029, 1029, 1029, 1093, 1093]}}, "density_of_states": {"bin_width_cm-1": 100, "percent_of_modes": [1, 12, 11, 13, 24, 10, 10, 0, 0, 4, 11, 1]}, "mean_frequency_cm-1": 499, "mean_frequency_by_element_cm-1": {"Li": 431, "P": 643, "O": 513}, "debye_temperature_of_the_mean_frequency_K": 957, "widest_gap_cm-1": 271, "branch_groups": [{"branches": 12, "range_cm-1": [0, 312], "kinetic_energy_percent": {"O": 70, "P": 17, "Li": 13}}, {"branches": 22, "range_cm-1": [335, 569], "kinetic_energy_percent": {"Li": 69, "O": 29}}, {"branches": 6, "range_cm-1": [582, 662], "kinetic_energy_percent": {"O": 66, "Li": 20, "P": 14}}, {"branches": 2, "range_cm-1": [933, 945], "kinetic_energy_percent": {"O": 98}}, {"branches": 6, "range_cm-1": [1006, 1138], "kinetic_energy_percent": {"O": 55, "P": 44}}], "zero_point_energy_meV_per_atom": 92.7, "vibrational_free_energy_meV_per_atom": {"50 K": 93, "100 K": 92, "200 K": 87, "298 K": 77, "600 K": 14, "1000 K": -120}, "vibrational_entropy_J_per_K_mol_atoms": {"50 K": 0.4, "100 K": 2.1, "200 K": 7.4, "298 K": 12.9, "600 K": 26.3, "1000 K": 37.9}, "isochoric_heat_capacity_J_per_K_mol_atoms": {"50 K": 1.1, "100 K": 4.4, "200 K": 11.5, "298 K": 16.0, "600 K": 21.7, "1000 K": 23.6}, "isochoric_specific_heat_at_298_K_J_per_g_K": 1.11, "mean_on_site_force_constant_N_per_m": {"Li": 81, "P": 1033, "O": 337}, "rms_displacement_along_one_axis_at_298_K_Å": {"Li": 0.103, "P": 0.068, "O": 0.086}, "rms_displacement_along_one_axis_at_0_K_Å": {"Li": 0.079, "P": 0.041, "O": 0.056}, "rms_displacement_by_axis_at_298_K_Å": {"Li": {"a": 0.102, "b": 0.102, "c": 0.107}, "P": {"a": 0.069, "b": 0.068, "c": 0.068}, "O": {"a": 0.085, "b": 0.086, "c": 0.086}}}, "measured": ["Measured: highest zone-centre phonon 1093 cm⁻¹ (powder, infrared absorption).", "Measured on Li3PO4 (orthorhombic): standard entropy 105 J/(mol K), or 13.1 J/(K·mol of atoms).", "Measured on Li3PO4 (orthorhombic): standard entropy 105 J/(mol K)."], "ground_state": {"method": "r²SCAN", "program": "dft", "energy_above_hull_meV_per_atom": 0, "magnetic_order": "none"}, "notes_on_the_results": {"notes": ["For the interpolation, each force constant, apart from the dipoles' part, which is summed by Ewald's method, is shared among its pair's periodic images, with weights that fall as the seventh power of their distance, and the shares are then adjusted to meet Born and Huang's conditions of rotational invariance and zero stress. That leaves the modes at the superlattice's own wavevectors as they were calculated.", "The zone's boundary is listed only where a wave doubles the cell. The softest mode there has 57% of its kinetic energy on O, 29% on P and 14% on Li, and moves the atoms mostly along a.", "The dispersion's lines are in the reciprocal axes of the conventional cell, and run from Γ up to the wave that doubles the primitive cell. A point with * is interpolated, which is least sure for the lowest branches, and can make a real mode imaginary, or an imaginary one real. At ζ = 0 the longitudinal modes have their shift for that direction."]}, "run_times": {"this_property": ["r²SCAN single point, 29 runs (16 atoms, 64 k-points): 9 to 12 s each on 4 vCPUs (AMD EPYC), summing to 5.2 min.", "r²SCAN single point, 142 runs: from 5 s (32 atoms, 32 k-points) to 17 s (64 atoms, 16 k-points) on 16 vCPUs (AMD EPYC), summing to 21 min.", "r²SCAN DFPT permittivity and Born charges with their ground state (16 atoms, 72 k-points, further k-points of its own for the field's response): 19 s on 4 vCPUs (Intel Xeon 6975P-C).", "phonopy, phonon spectrum and thermal properties from given force constants (16 atoms): 4 s on 4 vCPUs (AMD EPYC).", "phonopy, phonon spectrum and thermal properties from given force constants (16 atoms): 26 s on 1 vCPU (Intel Xeon).", "phonopy, phonon density of states from given force constants (16 atoms): 7 s on 1 vCPU (Intel Xeon).", "phonopy, phonon dispersion from given force constants (16 atoms): 1 s on 1 vCPU (Intel Xeon).", "Together these used 6.1 vCPU-hours."]}}